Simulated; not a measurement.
{"formula": "VMnFeGa", "space_group": "F-43m", "property": "relaxed structure and formation energy", "method": {"name": "r²SCAN", "program": "dft", "known_error": "On magnetic metals in our tests, it missed measured formation enthalpies by 0.08 eV per atom and volumes by 2% on average. Its competing phases and elements may have used any of our builds. Put on one zero, their energies agreed within 0.13 meV per atom in nine of ten, but about one magnetic run in fifty ended in another state."}, "notes": ["A learned potential took the relaxation's first steps, and DFT finished it. No distortion of lower symmetry was looked for, except any that an order of spins or orbitals brings, so the crystal may be unstable against one.", "The hull is built from a list of measured and predicted phases of these elements, in the same method. Most of those were relaxed by a learned potential and then loosely by DFT, which in a few left the potential's cell as it was.", "In our tests the cohesive energies of 22 transition metals missed by 0.4 eV per atom on average, and a compound carries its elements' errors in proportion.", "The states at the Fermi level are averaged over about 0.1 eV.", "Our list of phases has no other structure of this formula, so none was compared.", "r²SCAN puts the magnetic metals Cr, Fe and Co too low in energy beside many of their compounds, so one that has been made can seem unstable, most of all where that element is among its competing phases. In our tests, the formation energies of CoSb, Co₂P, Zr₂Co, HfCo₂, FeGe, FeSi and Cr₃Si lay about 0.1 to 0.2 eV per atom above measured ones, but those of Pt's alloys with Cr or Fe (CrPt₃, FePt, FePt₃ and Fe₃Pt) lay about as far below.", "r²SCAN can give a metal moments that are too large, or that the real one lacks, and can choose the wrong order."], "values": {"formation_energy_eV_per_atom": -0.197, "energy_above_hull_meV_per_atom": 49, "cohesive_energy_eV_per_atom": 4.05, "band_gap_eV": 0.0, "states_at_fermi_level_per_eV_per_atom": 0.77, "unenhanced_sommerfeld_coefficient_mJ_per_K2_per_mol_of_atoms": 1.82, "density_g_per_cm3": 7.22, "volume_Å3_per_atom": 13.3, "magnetic_order": "ferrimagnetic", "kind_of_order_is_decided_in_this_method": true, "net_moment_μB_per_formula_unit": 4.36, "dimensions_of_bonding": 3, "is_polar": false, "nearest_neighbours_Å": {"Mn–Ga": 2.59, "V–Fe": 2.59}, "neighbours": {"V": "4 Fe at 2.59 Å, 4 Mn at 2.59 Å and 6 Ga at 2.99 Å", "Mn": "4 Ga at 2.59 Å, 4 V at 2.59 Å and 6 Fe at 2.99 Å", "Fe": "4 V at 2.59 Å, 4 Ga at 2.59 Å and 6 Mn at 2.99 Å", "Ga": "4 Mn at 2.59 Å, 4 Fe at 2.59 Å and 6 V at 2.99 Å"}, "lowest_mixture_of_other_formulas": [{"formula": "Mn2VGa", "space_group": "Fm-3m", "share_of_atoms": 0.5, "formation_energy_eV_per_atom": -0.311, "structure_is_from": "the Materials Project"}, {"formula": "Fe3Ga", "space_group": "Pm-3m", "share_of_atoms": 0.167, "formation_energy_eV_per_atom": -0.126, "structure_is_from": "the Materials Project"}, {"formula": "VFe3", "space_group": "Immm", "share_of_atoms": 0.167, "formation_energy_eV_per_atom": -0.115, "structure_is_from": "our own calculations"}, {"formula": "VGa", "space_group": "P4/mmm", "share_of_atoms": 0.167, "formation_energy_eV_per_atom": -0.301, "structure_is_by_analogy": true}], "energy_above_that_mixture_meV_per_atom": 49}, "measured": ["Measured on FeMnVGa (alloy, disordered L2_1-type Heusler, Fe/Mn mixed 50:50, Fm-3m): saturation moment per atom 0.23 μB (5 K, isothermal magnetization)."], "structure": {"cell": {"a": 5.971}, "sites": [["V", "4a", 0, 0, 0], ["Mn", "4c", 0.25, 0.25, 0.25], ["Fe", "4d", 0.75, 0.75, 0.75], ["Ga", "4b", 0.5, 0.5, 0.5]], "relaxed_in": "r²SCAN", "before_relaxation": {"source": "a calculated one from the Open Quantum Materials Database", "space_group": "F-43m", "cell": {"a": 5.736}, "sites": [["V", "4a", 0, 0, 0], ["Mn", "4c", 0.25, 0.25, 0.25], ["Fe", "4d", 0.75, 0.75, 0.75], ["Ga", "4b", 0.5, 0.5, 0.5]]}}, "notes_on_the_results": {"notes": ["The formation energy is relative to bcc V, antiferromagnetic δ-Mn (lower in r²SCAN than its usual form), ferromagnetic bcc Fe and α-Ga."]}, "run_times": {"relaxation_and_ground_state": ["The learned potential PET-OMat, first guess at the structure, which DFT may not use (4 atoms): 7 s on 4 vCPUs (Intel Xeon).", "r²SCAN single point (4 atoms, 6×6×6 k-mesh, spin-polarised): 10 s on 4 vCPUs (AMD EPYC).", "r²SCAN relaxation (4 atoms, 9×9×9 k-mesh, spin-polarised, 5 steps): 10 s on 4 vCPUs (AMD EPYC).", "r²SCAN relaxation, 2 runs (spin-polarised): 11 s (4 atoms, 16×16×16 k-mesh, 4 steps) and 13 s (8 atoms, 392 k-points, 6 steps) on 16 vCPUs (AMD EPYC).", "r²SCAN single point, 11 runs (spin-polarised): from 5 s (4 atoms, 9×9×9 k-mesh, light settings) to 41 s (8 atoms, 432 k-points, light settings) on 4 vCPUs, summing to 3.0 min.", "r²SCAN single point with band energies (4 atoms, 16×16×16 k-mesh, bands at 145 k-points, spin-polarised): 18 s on 4 vCPUs (AMD EPYC).", "Together these used 21 vCPU-minutes."]}}